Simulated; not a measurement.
{"property": "core-level binding energies and their shifts (XPS)", "surface": "bare Rh(111)", "species": "MoOCl4 (tetrachlorooxomolybdenum), adsorbed whole. Its Mo is bonded to 1 Rh of the surface; 2 of its Cl are each bonded to 1 Rh of the surface; 2 of its Cl are each bonded to 2 Rh of the surface.", "structure_from": "r²SCAN+rVV10 in our DFT code relaxed it, after a search with a learned potential. It's the lowest structure found in which the adsorbate stays whole, but the search also met a lower product of a reaction. In that functional it lies at -3.78 eV from the clean slab and the free adsorbate.", "series": ["Core levels after adsorption of compounds of Mo on bare Rh(111), changing the ligands", "Core levels after adsorption of MoOCl4 on the close-packed faces of bare metals, changing the metal"], "slab": "The slab was cut from the bulk crystal, with 4 atomic layers. The lowest 2 are held at the bulk's places. Here its cell has 64 Rh, Mo, O and 4 Cl in all, on 0.99 nm², which makes 1.01 of the added species per nm².", "definition": "A binding energy is the energy that takes one electron out of that atom's core shell, with the other electrons relaxed and the nuclei held, as in the main line of an X-ray photoelectron spectrum (XPS). It counts from the Fermi level. For a shift from a gas, the clean face's work function is added. A shift is this line less the other, so that a positive one is a higher binding energy. Its initial-state part is the change in the depth of the shell's Kohn–Sham level without a hole, and its final-state part is the rest, which is negative where the hole is better screened. Satellites, multiplets and vibrations are left out.", "method": "Plane-wave PAW DFT in VASP 6.6.1, in r²SCAN, RPBE and PBEsol, all on that one structure, with a cutoff of 450 eV, real-space projectors, Gaussian smearing of 0.15 eV, a Γ-centred 3×3 mesh, and the Coulomb kernel cut off across the vacuum. The PAW files are Rh, Mo_sv, O and Cl_GW. Each energy is the difference of two self-consistent total energies, with and without the hole (ΔSCF). The hole is spherical and has no spin, and the rest of the core is frozen. The runs have no spin. The electron goes to the Fermi level. Our own classical correction, for a charge and its mirror image with the calculated dipole, takes out the repulsion of the hole's periodic images. Charges are Bader's, from critic2, and count the hole's own. They're only a rough guide to a shift, since a hole makes its atom's basin swell, and the border between two atoms of one element moves easily. So a species' gain of Bader electrons overstates what the hole draws from the slab, most of all where its atom is bonded to the surface. A bond here is a distance within about 0.4 Å of the sum of two covalent radii.", "scale": "The calculation gives only differences, so each functional is made to match one measured line of each element, which no shift depends on: Mo 3d5/2 at 227.9 eV from the Fermi level in molybdenum (as given by the X-Ray Data Booklet); Cl 2p3/2 at 207.39 eV in HCl gas (as given by Beach, 1985); O 1s at 539.9 eV in H2O gas (as given by Ozaki et al., 2016); Rh 3d5/2 at 307.2 eV from the Fermi level in rhodium (as given by the X-Ray Data Booklet).", "known_errors": "Our lab check was on faces of metals, clean and with atoms or small molecules. r²SCAN missed 19 measured shifts of the substrate's own top atoms by 0.07 eV on average, or 20% of their mean size (RPBE by 0.06 eV and PBEsol by 0.06 eV), and by 0.1 at most, and had the right sign in 15 of the 15 of 0.2 eV or more. It missed 34 binding energies by 0.20 eV on average, or 0.05% (RPBE by 0.26 eV and PBEsol by 0.27 eV), and by 0.7 at most. In a change of those from one species or surface to another it missed by 0.29 eV, or 23% of the changes' mean size. That met our own marks. It had no case like this one, with such a species on this sort of substrate, so these values' errors may be larger. A transition metal's own line in a compound is less sure: r²SCAN missed 6 measured shifts of Ti, Cr, Fe and Co between gases by 0.45 eV on average, or 18% (HSE06 by 0.30 eV). The scale of Mo is set in a metallic crystal, and carries over to other materials less well. On such scales r²SCAN's binding energies of gases were off from measurements by -0.1 to +0.1 eV for Sn, -1.2 to -0.3 eV for Ti, -1.1 to -0.3 eV for Cr, +0.3 to +0.4 eV for Fe and +0.2 to +0.9 eV for Co (at most 0.3%), and no other element was tested. A distance between such a line and another element's has that error too, and shifts between like compounds should be surer. On the molecules by which we chose the PAW files, r²SCAN's shifts differed on average from those of all-electron PySCF, whose whole core relaxes, by 0.17 eV for Mo (3%; 4 molecules; 0.04 eV in the final-state part alone), 0.09 eV for Cl (3%; 7 molecules; 0.03 eV in the final-state part alone) and 0.03 eV for O (2%; 8 molecules; 0.05 eV in the final-state part alone). No all-electron calculation has tested the frozen core of Rh. In tests on Al, Cu or Ru, a line moved by 0.02 eV on average and 0.07 at most with the holes twice as far apart, at the same coverage (6 holes, in PBEsol); by 0.01 eV on average and 0.02 at most with a finer k-mesh (6 holes, in PBEsol); by 0.04 eV on average and 0.14 at most with a cutoff of 600 eV and exact projectors (6 holes, in r²SCAN). At the top of a tall species the holes' distance moved one by 0.11 eV. No thicker slab of a metal was tested. No shift of a surface species from a free molecule was checked against measurements, and such a one also has the error of the face's vacuum level. The lines are for this coverage, and include the field of the species in the other cells. In three PBEsol tests outside metals, a quarter of the coverage moved a line by 0.14 to 0.37 eV, or 14 to 27% of the species' change to the vacuum level. A line also depends on its structure: bonds 0.02 Å shorter moved one molecule's Hf 4f by 0.22 eV.", "substrate": {"about": "Its own lines are of a hole in a supercell of 64 atoms of the bulk crystal, at the slab's calculated lattice. The scales' crystals have lattices of their own, so even a pure metal's line can differ a little from the one that sets its scale.", "binding_energy_eV": {"Rh 3d5/2": {"r²SCAN": 307.22, "RPBE": 307.22, "PBEsol": 307.22}}, "clean_face's_work_function_eV": {"r²SCAN": 5.14, "RPBE": 4.97, "PBEsol": 5.29}, "work_function_with_the_species_in_r²SCAN_eV": 5.47}, "lines": [{"line": "Mo 3d5/2", "atom": "Mo1", "which_is": "Mo in MoOCl4, bonded to O and 4 Cl, and to Rh of the surface", "atoms_like_it_with_itself": 1, "bond_lengths_ang": {"O": [1.67], "Cl": [2.42, 2.45, 2.46, 2.46], "surface Rh": [2.68]}, "height_over_the_clean_face's_outermost_heavy_atom_ang": 2.6, "binding_energy_eV": {"r²SCAN": 229.12, "RPBE": 229.03, "PBEsol": 229.04}, "shifts": [{"from": "free MoOCl4's Mo bonded to O and 4 Cl", "eV": {"r²SCAN": -5.82, "RPBE": -5.55, "PBEsol": -5.21}, "initial-state_part_in_r²SCAN_eV": -2.66, "final-state_part_in_r²SCAN_eV": -3.16}], "in_r²SCAN": {"bader_charge_without_and_with_the_hole_e": [1.92, 1.56], "species'_gain_of_bader_electrons_with_the_hole": 1.07, "correction_for_the_hole's_images_already_included_eV": 0.0}}, {"line": "Cl 2p3/2", "atom": "Cl2", "which_is": "Cl in MoOCl4, bonded to Mo, and to 2 Rh of the surface", "atoms_like_it_with_itself": 2, "bond_lengths_ang": {"Mo": [2.45], "surface Rh": [2.47, 2.47]}, "height_over_the_clean_face's_outermost_heavy_atom_ang": 2.1, "binding_energy_eV": {"r²SCAN": 198.83, "RPBE": 198.92, "PBEsol": 198.99}, "shifts": [{"from": "free MoOCl4's Cl bonded to Mo", "eV": {"r²SCAN": -1.82, "RPBE": -1.79, "PBEsol": -1.53}, "initial-state_part_in_r²SCAN_eV": 0.77, "final-state_part_in_r²SCAN_eV": -2.59}], "in_r²SCAN": {"bader_charge_without_and_with_the_hole_e": [-0.46, -0.03], "species'_gain_of_bader_electrons_with_the_hole": 0.71, "correction_for_the_hole's_images_already_included_eV": 0.0}}, {"line": "O 1s", "atom": "O3", "which_is": "O in MoOCl4, bonded to Mo", "atoms_like_it_with_itself": 1, "bond_lengths_ang": {"Mo": [1.67]}, "height_over_the_clean_face's_outermost_heavy_atom_ang": 4.3, "doubt": "The hole draws much of an electron from the slab, although it lies over 4 Å above the surface. That state may be weak in a spectrum, whose main line would then lie higher.", "binding_energy_eV": {"r²SCAN": 529.99, "RPBE": 530.07, "PBEsol": 530.21}, "shifts": [{"from": "free MoOCl4's O bonded to Mo", "eV": {"r²SCAN": -3.99, "RPBE": -3.89, "PBEsol": -3.62}, "initial-state_part_in_r²SCAN_eV": -1.32, "final-state_part_in_r²SCAN_eV": -2.67}], "in_r²SCAN": {"bader_charge_without_and_with_the_hole_e": [-0.72, -0.56], "species'_gain_of_bader_electrons_with_the_hole": 0.95, "correction_for_the_hole's_images_already_included_eV": -0.01}}, {"line": "Cl 2p3/2", "atom": "Cl4", "which_is": "Cl in MoOCl4, bonded to Mo, and to Rh of the surface", "atoms_like_it_with_itself": 2, "bond_lengths_ang": {"Mo": [2.46], "surface Rh": [2.35]}, "height_over_the_clean_face's_outermost_heavy_atom_ang": 2.4, "binding_energy_eV": {"r²SCAN": 198.23, "RPBE": 198.34, "PBEsol": 198.39}, "shifts": [{"from": "free MoOCl4's Cl bonded to Mo", "eV": {"r²SCAN": -2.43, "RPBE": -2.38, "PBEsol": -2.13}, "initial-state_part_in_r²SCAN_eV": -0.04, "final-state_part_in_r²SCAN_eV": -2.39}], "in_r²SCAN": {"bader_charge_without_and_with_the_hole_e": [-0.48, -0.01], "species'_gain_of_bader_electrons_with_the_hole": 0.7, "correction_for_the_hole's_images_already_included_eV": -0.01}}, {"line": "Rh 3d5/2", "atom": "Rh5", "which_is": "surface Rh bonded to 9 Rh, and to Mo of the species", "atoms_like_it_with_itself": 1, "bond_lengths_ang": {"Rh": "2.63 to 2.71", "species Mo": [2.68]}, "height_over_the_clean_face's_outermost_heavy_atom_ang": 0.0, "binding_energy_eV": {"r²SCAN": 306.55, "RPBE": 306.59, "PBEsol": 306.6}, "shifts": [{"from": "the substrate's own line", "eV": {"r²SCAN": -0.67, "RPBE": -0.63, "PBEsol": -0.62}, "initial-state_part_in_r²SCAN_eV": -0.87, "final-state_part_in_r²SCAN_eV": 0.2}], "in_r²SCAN": {"bader_charge_without_and_with_the_hole_e": [-0.21, -0.29], "correction_for_the_hole's_images_already_included_eV": 0.0}}, {"line": "Rh 3d5/2", "atom": "Rh6", "which_is": "surface Rh bonded to 9 Rh, and to Cl of the species", "atoms_like_it_with_itself": 6, "bond_lengths_ang": {"Rh": "2.64 to 2.72", "species Cl": [2.47]}, "height_over_the_clean_face's_outermost_heavy_atom_ang": 0.0, "binding_energy_eV": {"r²SCAN": 306.86, "RPBE": 306.86, "PBEsol": 306.87}, "shifts": [{"from": "the substrate's own line", "eV": {"r²SCAN": -0.36, "RPBE": -0.36, "PBEsol": -0.35}, "initial-state_part_in_r²SCAN_eV": -0.43, "final-state_part_in_r²SCAN_eV": 0.07}], "in_r²SCAN": {"bader_charge_without_and_with_the_hole_e": [0.07, -0.06], "range_of_the_like_atoms'_initial-state_shifts_from_this_one_eV": [-0.02, 0.18], "correction_for_the_hole's_images_already_included_eV": 0.0}}], "agreement_of_the_functionals": {"shifts_whose_sign_they_agree_on": 6, "shifts_whose_sign_they_disagree_on": 0, "their_mean_span": "0.27 eV, or 11% of the shifts' mean size"}, "clean_face's_top_atoms'_binding_energies_in_r²SCAN_eV": ["Rh bonded to 9 Rh, 0.0 Å deep: 306.79", "Rh bonded to 12 Rh, 2.2 Å deep: 307.41"], "structure": {"about": "In Å, with z along the outward normal. The atoms with lines are numbered, and the rest of the species and the slab's nearest atoms follow.", "cell_ang": [[10.714, 0.0, 0.0], [-5.357, 9.279, 0.0], [0.0, 0.0, 21.0]], "atoms": ["Mo1 0.00 0.00 0.00", "Cl2 2.08 -1.19 -0.52", "O3 0.16 -0.09 1.66", "Cl4 1.23 2.12 -0.22", "Rh5 0.11 -0.06 -2.67", "Rh6 2.82 -0.07 -2.60", "Cl -1.21 -2.13 -0.22", "Cl -2.05 1.18 -0.47", "Rh 1.45 2.28 -2.56", "Rh -1.24 -2.38 -2.56", "Rh 1.48 -2.40 -2.60", "Rh -2.59 -0.04 -2.60", "Rh -1.25 2.28 -2.60", "Rh 0.11 -1.60 -4.80", "Rh 1.45 0.72 -4.80", "Rh -1.22 0.71 -4.81", "Rh 4.10 0.71 -4.77", "Rh 5.46 -0.05 -2.65", "Rh 2.78 -1.60 -4.80", "Rh 4.13 2.27 -2.65", "Rh 4.16 -2.39 -2.66", "Rh 6.75 2.30 -2.67"]}, "run_times": ["the ground state of a slab in VASP, in PBEsol and then RPBE and then r²SCAN (70 atoms): 1,982 s on 16 vCPUs (Intel Xeon).", "a core hole of a slab in VASP, in PBEsol and then RPBE and then r²SCAN, 6 runs (70 atoms): 1,668 to 3,185 s each on 16 vCPUs (AMD EPYC, Intel Xeon)."]}